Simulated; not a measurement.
{"formula": "TaV2W3Mo6", "space_group": "Cmmm", "property": "Bader charges", "method": {"name": "r²SCAN, with Bader's analysis of the density", "program": "our DFT code", "known_error": "In our tests on over 100 crystals, our DFT code's and VASP's mean charges of an element differed by 0.01 e in the median, and by about 0.3 e at most, in perchlorates, where our DFT code's match a calculation with all the electrons."}, "notes": ["A Bader charge is not an oxidation state: in a salt it's usually smaller, and in an alloy it also counts how the atoms share the space.", "Our own script averages the atoms' charges, and gives any maximum of the density on a bond between two like atoms of a non-metal or metalloid to those atoms.", "Electrons between the atoms, as in an electride, count as an atom's unless the density has a maximum there.", "The values leave out spin–orbit coupling."], "structure": {"cell": {"a": 4.462, "b": 9.416, "c": 8.845}, "sites": [["Ta", "2a", 0, 0, 0], ["V", "4i", 0, 0.33, 0], ["W", "2d", 0, 0, 0.5], ["W", "4j", 0, 0.3336, 0.5], ["Mo", "4l", 0, 0.5, 0.2463], ["Mo", "8n", 0, 0.1682, 0.2484]], "relaxed_in": "r²SCAN", "starting_structure": "a calculated one from the Alexandria database"}, "values": {"mean_charges_e": {"Ta": 0.25, "V": 0.57, "W": -0.1, "Mo": -0.18}, "mean_basin_volumes_Å3": {"Ta": 16.4, "V": 11.6, "W": 16.3, "Mo": 16.2}}, "ground_state": {"method": "r²SCAN", "program": "our DFT code", "energy_above_hull_meV_per_atom": 54, "magnetic_order": "none"}, "run_times": {"this_property": ["Our DFT code, r²SCAN single point with Bader charges (12 atoms, 540 k-points): 23 s on 16 vCPUs (AMD EPYC)."]}}